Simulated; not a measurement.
{"formula": "Cs3Fe2Cl9", "space_group": "P6_3/mmc", "property": "band gap and magnetic moments under pressure", "method": {"name": "r²SCAN+U+rVV10 (U = 2.5 eV on Fe), from cells of slightly less and more volume with the shape and atoms relaxed, at 0 K", "program": "dft", "known_error": "In our tests of r²SCAN on nine mostly stiff crystals without moments, the gap's dE/d ln V was on average 1.0 eV from the measured one and its dE/dP 7 meV per GPa, though a soft crystal's error per GPa can be many times that, and those tests say nothing of a magnet's slopes."}, "notes": ["The remaining notes are on the crystal's structure and ground state.", "In our tests on five chlorides and bromides, the gap in r²SCAN with a U was up to 1.5 eV too narrow.", "r²SCAN+U+rVV10 can choose the wrong magnetic order, or give one to a crystal that really has none."], "structure": {"cell": {"a": 7.195, "c": 17.697}, "sites": [["Cs", "2b", 0, 0, 0.25], ["Cs", "4f", "1/3", "2/3", 0.0816], ["Fe", "4f", "1/3", "2/3", 0.6545], ["Cl", "6h", 0.5154, 0.0308, 0.25], ["Cl", "12k", 0.1746, 0.3492, 0.5891]], "relaxed_in": "r²SCAN+U+rVV10 (U = 2.5 eV on Fe)", "starting_structure": "a measured one from the Crystallography Open Database"}, "values": {"gap_slope_with_pressure_meV_per_GPa": -60.8, "gap_slope_with_log_volume_eV": 1.02, "least_direct_gap_slope_with_log_volume_eV": 1.02, "log_moment_slope_with_log_volume": 0.02, "hydrostatic_bulk_modulus_GPa": 16.7}, "ground_state": {"method": "r²SCAN+U+rVV10", "program": "dft", "energy_above_hull_meV_per_atom": 0, "band_gap_eV": 2.37, "magnetic_order": "antiferromagnetic"}, "notes_on_the_results": {"notes": ["With 2% less and more volume (steps of 0.02 in ln V), and the shape and atoms relaxed, in the same magnetic order, the pressure changes by +0.36 and −0.31 GPa, which is a bulk modulus of 16.7 GPa. Each 1% of volume changes a by 0.33% and c by 0.35%.", "The r²SCAN+U+rVV10 gap changes by −21 meV when squeezed and by +20 meV when stretched, so dE/d ln V is 1.02 eV and dE/dP is −60.8 meV per GPa.", "The gap stays direct, so the least direct gap has nearly the same slope.", "The integral of the spin density's size, which is 0.72 μB per atom, changes by −0.05% when squeezed and by +0.04% when stretched, so d ln m/d ln V is 0.02."]}, "run_times": {"this_property": ["r²SCAN+U+rVV10 relaxation in a fixed cell, 6 runs (56 atoms, 36 k-points, spin-polarised): from 63 s to 3.1 min (both of those: 4 steps) on 16 vCPUs, summing to 11 min.", "r²SCAN+U+rVV10 single point with band energies, 3 runs (56 atoms, 36 k-points, spin-polarised): from 93 s (bands at 16 k-points) to 3.9 min (bands at 21 k-points) on 16 vCPUs (Intel Xeon), summing to 7.6 min.", "Together these used 5.1 vCPU-hours."]}}